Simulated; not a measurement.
{"formula": "La3IrO7", "space_group": "Cmcm", "property": "a calculation that gave no result", "of": {"calculation": "a search for hops in a learned potential", "settings": {"ion": "La", "by": "interstitial"}}, "method": {"name": "a search for hops in a learned potential, for the crystal as relaxed in r²SCAN", "program": "UPET 0.3.1, and the DFT code"}, "notes": ["The remaining notes are on the crystal's structure and ground state.", "The ground state's band edges weren't searched for again with spin–orbit coupling, so its gap with that may be too wide. The ground state's two gaps alone don't show whether spin–orbit coupling has inverted the bands.", "The magnetic orders were compared without spin–orbit coupling, which is strong on Ir, and can change which is lowest.", "r²SCAN can choose the wrong magnetic order, or give one to a crystal that really has none."], "caution": "The crystal's structure or ground state is in some doubt; see the notes after the results.", "structure": {"cell": {"a": 11.26, "b": 7.448, "c": 7.61}, "sites": [["La", "4a", 0, 0, 0], ["La", "8g", 0.2209, 0.3153, 0.25], ["Ir", "4b", 0, 0.5, 0], ["O", "4c", 0, 0.4112, 0.25], ["O", "8g", 0.13, 0.0309, 0.25], ["O", "16h", 0.1249, 0.3198, 0.5418]], "relaxed_in": "r²SCAN", "starting_structure": "a calculated one from the Materials Project"}, "ground_state": {"method": "r²SCAN", "program": "dft", "energy_above_hull_meV_per_atom": 0, "magnetic_order": "antiferromagnetic"}, "notes_on_the_results": {"notes": ["No barrier is given for interstitial La, since the search in the learned potential failed to reach the saddle of a hop that may decide the barrier. So DFT had no sound path to calculate. The search ran in the learned potential PET-OMat, in a supercell of 88 atoms that repeats every 10.2 Å, with the crystal's lattice held. The interstitial and its saddles were then relaxed again in a cell of 264 atoms (14.9 Å), whose energies are given. The potential has no notion of charge. In PET-OMat the perfect supercell is slightly unstable: relaxed from small random shifts, its atoms end up to 0.26 Å from their sites, and its energy falls by 0.8 meV per atom, or 0.07 eV in all. The hops are those of the distorted supercell, with one of each kind standing for the rest. The interstitial can rest in several forms. Form A is at (0.00, 0.25, 0.75), with 7 O at 2.34 to 2.74 Å and 2 Ir at 2.86 to 2.93 Å. Form B, which is 2.58 eV higher, is at (0.37, 0.17, 0.25), with 4 O at 2.19 to 2.43 Å, 1 more O at 2.59 Å and 2 Ir at 2.94 Å (1 atom of O has moved 1.2 Å). Form C, which is 3.72 eV higher, is at (0.27, 0.50, 0.00), with 6 O at 2.24 to 2.52 Å and 1 Ir at 3.11 Å. Energies are counted from the interstitial's lowest form. The interstitial's lowest hops are one from form A to form B, in which 2 atoms move together, by 4.08 and 1.95 Å, with its saddle at 3.02 eV; one from form A to form B, in which 2 atoms move together, by 3.18 and 2.83 Å, at 3.51 eV; one from form C to form C, in which 2 atoms move together, by 2.45 and 2.45 Å, at 3.72 eV; one from form C to form C, of 3.58 Å, at 3.72 eV; one from form C to form C, in which 2 atoms move together, by 2.94 and 2.38 Å, at 3.72 eV. Of 23 candidate hops, 7 were followed to a saddle. As the potential relaxes them, without DFT, the hops that it followed to a saddle cross the crystal along b at 3.51 eV, which is at best an upper limit. That figure doesn't count as a value. Halfway along, and roughly relaxed by the potential in the smaller cell, one hop whose saddle wasn't reached lies at 0.93 eV. The search broke down there, so that is no result. Every barrier, place, length and energy here, but the perfect crystal's, comes from structures that the learned potential relaxed and DFT didn't. Fixed settings of the search for hops, unless a run says otherwise: BFGS relaxes the defect's forms to 0.015 eV/Å or for 150 steps, whichever comes first. Each hop is first relaxed halfway along, in up to 5 of the roomiest ways past the atoms in between. Only hops that may bear on a barrier, and a few more, get a band, by one of those ways. Another way gets one only if its middle lies below that band's top, so a lower way can be missed. A band starts with 5 to 9 images between its ends, and has springs of 1 eV/Å² and the improved tangent. FIRE moves it to 0.3 eV/Å or for 25 steps, and then, with its top image climbing and looser limits for the others, to 0.04 eV/Å or for 80 steps. A band that passes a resting place is split there. A top image that hasn't settled is then moved on its own, by BFGS. A hop is given up if its ends relax to other places, if over 0.12 eV/Å is left on its top image, or if an atom jumps over 2.2 Å between images. In a larger cell BFGS relaxes each form and saddle to 0.01 eV/Å or for 110 steps, with a saddle kept from moving along its band. Any band still running 120 minutes into the search is stopped, and so is any relaxation at 180 minutes. Within one search, any second potential only recalculates the energies, with no atom moved, and its figures aren't given here.", "The remaining notes are on the crystal's structure and ground state.", "Without a U, the gap in r²SCAN of a compound with moments on an open d shell can be several times too narrow.", "By the formula's charges, its Ir has four 5d electrons, and in an octahedron spin–orbit coupling usually leaves such an ion with no moment (J = 0). So the real crystal may well have no moments on Ir, and no order of them. In our tests K₂OsBr₆ and Ba₂YIrO₆ kept their moments even with the coupling, though both are really non-magnetic (Warzanowski et al., doi:10.1103/PhysRevB.108.125120, 2023; and Hammerath et al., arXiv:1707.06027, 2017)."]}, "run_times": {"this_calculation": ["The learned potential PET-OMat, relaxations and nudged elastic bands for an interstitial's hops, then single points of the smaller cell in MACE-MPA-0 (89 atoms, at least 7 paths, minima and saddles relaxed again with 265 atoms): 83 min on 16 vCPUs (AMD EPYC)."]}}